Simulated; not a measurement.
{"formula": "La2PtAu", "space_group": "Pmc2_1", "property": "Mössbauer parameters", "of": {"nucleus": "197Au"}, "method": {"name": "r²SCAN", "program": "dft", "known_error": "Those of linear gold(I) were 11 to 38% too small, and those of square-planar gold(III) up to 1.9 mm/s off, most of all where the measured one is near zero."}, "notes": ["Spin–orbit coupling is left out, which can move the gradients at and beside Pt and Au. In our tests it moved some heavy elements' by next to nothing, and Bi's in Bi₂Se₃ by over half.", "The line was fitted to shifts from −1.47 to +2.45 mm/s, so one outside that range may be further off."], "values": {"sites": {"Au": {"isomer_shift_mm_per_s": null, "quadrupole_splitting_mm_per_s": 1.75, "Vzz_1e21_V_per_m2": 15.1, "asymmetry": 0.77, "Vzz_axis": "at 87° to its shortest bond (to Pt)"}}}, "structure": {"cell": {"a": 4.758, "b": 5.87, "c": 7.56}, "sites": [["La", "2a", 0, 0.115, 0], ["La", "2b", 0.5, 0.402, 0.3748], ["Pt", "2a", 0, 0.4056, 0.6417], ["Au", "2b", 0.5, 0.0936, 0.7259]], "relaxed_in": "r²SCAN", "starting_structure": "a guess, made by putting other elements into another crystal's structure, and relaxing or resizing it with learned potentials"}, "ground_state": {"method": "r²SCAN", "program": "dft", "energy_above_hull_meV_per_atom": 11, "magnetic_order": "none"}, "notes_on_the_results": {"notes": ["The parameters are for atoms at rest. Velocities are for the γ ray of 77.3 keV. The splitting has the sign of eQVzz, for the ground level's tabulated quadrupole moment Q of +547 mb (Stone, IAEA, INDC(NDS)-0833, 2021).", "At Au the isomer shift comes out as +7.44 mm/s.", "By Löwdin's projections in the DFT code, Au's d orbitals hold 9.56 electrons, and dxy + dx²−y² − (dxz + dyz)/2 − dz² is −0.01, with z along the axis of Vzz. These counts move charge from anions to cations, so they compare only between sites with like neighbours, and to about 0.03 electron. A positive imbalance makes Vzz more positive, but uneven p orbitals, which aren't counted, often outweigh it.", "The isomer shift is against a source in Pt, from the density at the nucleus by a straight line that is fitted to the measured shifts of 12 sites. It misses those by nearly a fifth of their range, so the shift isn't given as a value.", "The remaining notes are on the crystal's structure and ground state.", "The crystal lies 11 meV per atom above another structure of this formula, one from our own calculations in space group Pmma."]}, "run_times": {"this_property": ["r²SCAN single point with electric field gradients (8 atoms, 1,872 k-points): 2.1 min on 16 vCPUs (Intel Xeon).", "r²SCAN single point with electric field gradients on a coarser k-mesh as a check (8 atoms, 864 k-points): 1.7 min on 4 vCPUs (Intel Xeon).", "r²SCAN single point (8 atoms, 420 k-points): 2.0 min on 4 vCPUs (Intel Xeon).", "Together these used 49 vCPU-minutes."]}}